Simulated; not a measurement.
{"formula": "YAgS2", "space_group": "P2/m", "property": "orbital make-up of the electronic states", "method": {"name": "r²SCAN, with Löwdin's projections of the states", "program": "our DFT code", "known_error": "In our tests on 61 crystals, our DFT code and VASP agreed within 0.05 eV on a centre and 1 point on a share nine times in ten, but another choice of orbitals often changes a share by 10 to 60% of itself, and typically moves a centre by 0.1 eV, or by 0.3 for an early metal's d and 0.7 for a metal's p."}, "notes": ["Our DFT code projects the states on free atoms' orbitals, made orthogonal by Löwdin's method, and our own script averages over energy, so counts and shares are approximate.", "A shell's centre is the mean energy of the middle 80% of its filled states, over all its element's atoms, and its marks are the means around their 10% and 90% points. Its count includes its share of the bonds, so a formally empty shell has one too.", "Energies are from the valence-band top, and states are counted down to −12 eV, or −17 for Y 4d and S 3p. A shell may have gaps between its marks, so its centre is a mean and needn't be a level. Weight in a distant band can pull a mark far out, and the centre too.", "The shares of the highest filled and the lowest empty state are means over any states that are degenerate with them. Those within 0.3 eV can differ, since a flatter band nearby can outweigh that state.", "The rest of the states lies in shells that aren't named, such as most elements' outer s, or in no orbital, as between the atoms. Most metals' empty p shells aren't projected on, so their neighbours' counts and shares take in part of that weight.", "The d shell of Y is wide enough to take in part of the neighbours' states, so its weight in the filled states can be too high.", "The remaining notes are on the crystal's structure and ground state.", "r²SCAN puts Cu's and Ag's filled d levels too high, so such a compound's gap is typically 0.6 to 1.1 eV too narrow, and can close."], "caution": "The crystal's structure or ground state is in some doubt; see the notes after the results.", "values": {"filled_shells": {"Ag 4d": {"electrons_per_atom": 9.8, "centre_eV": -3.08, "lower_mark_eV": -4.2, "upper_mark_eV": -1.2}, "Y 4d": {"electrons_per_atom": 1.8, "centre_eV": null, "lower_mark_eV": null, "upper_mark_eV": -1.1}, "S 3p": {"electrons_per_atom": 4.9, "centre_eV": -2.43, "lower_mark_eV": -4.3, "upper_mark_eV": -0.7}}, "shares_within_0.3_eV_of_the_valence_band_top_percent": {"S 3p": 72, "Ag 4d": 23, "Y 4d": 2, "the rest": 3}, "shares_within_0.3_eV_of_the_conduction_band_bottom_percent": {"Y 4d": 70, "S 3p": 9, "Ag 4d": 3, "the rest": 18}, "shares_of_the_highest_filled_state_percent": {"S 3p": 77, "Ag 4d": 21, "the rest": 2}, "shares_of_the_lowest_empty_state_percent": {"Y 4d": 79, "S 3p": 7, "Ag 4d": 2, "the rest": 12}}, "structure": {"cell": {"a": 6.668, "b": 4.029, "c": 6.958, "beta": 91.64}, "sites": [["Ag", "2m", 0.415, 0, 0.704], ["Y", "1a", 0, 0, 0], ["Y", "1f", 0, 0.5, 0.5], ["S", "2m", 0.2166, 0, 0.3396], ["S", "2n", 0.2234, 0.5, 0.8414]], "relaxed_in": "r²SCAN", "starting_structure": "a calculated one from the Alexandria database"}, "ground_state": {"method": "r²SCAN", "program": "our DFT code", "energy_above_hull_meV_per_atom": 13, "magnetic_order": "none"}, "notes_on_the_results": {"notes": ["Part of Y 4d lies far down, among the s bands, which pull its lower mark down to −11.8 eV, and can pull its centre too, which comes out at −3.57 eV, so neither is given as a value.", "The remaining notes are on the crystal's structure and ground state.", "The crystal lies 13 meV per atom above another structure of this formula, one built by analogy with a form of YCuS₂, in space group Pnma."]}, "run_times": {"this_property": ["Our DFT code, r²SCAN single point with density of states (8 atoms, 96 k-points, 1,008-point k-mesh for the density of states): 11 s on 16 vCPUs (AMD EPYC)."]}}